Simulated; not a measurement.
{"material": "amorphous SiO₂/largely crystalline HfO₂ with an oxide layer of 75% Sn and 25% Na", "family": "dipole layers between amorphous silica and largely crystalline hafnia", "design": {"dopant": "Na", "codopant": "Sn", "share": 75}, "added_cations_1e14_per_cm2": {"Na": 1.81, "Sn": 5.44}, "method": "Learned potentials made this structure. NEP89 quenched the two films, and PET-MAD relaxed them, and then, with every mass set to 25 u, melted the middle of the stack at 5000 K, held it at 3200 K for 4.5 ps, cooled it to 1400 K in 9 ps and then to 100 K, and relaxed it. r²SCAN at 500 eV (PAW, Γ point, dipole correction) then relaxed it for up to 12 steps, towards 0.12 eV/Å. Atoms tagged 0 stayed where the potentials put them, and those tagged 2 moved as one body. The undoped stacks' and crystalline oxides' values were calculated beforehand in the DFT code, with the same PAW files. A threshold shift is the vacuum step of a blank, which is the same stack with a layer of HfO₂, less this stack's.", "check_against_measurements": "This method missed its check: for six elements, differences between mean shifts were 0.32 V off, where 0.25 was allowed and predicting no change gives 0.44. That supports a large change's direction, and not its size. The other quantities are unchecked. No measured shift was compared for Na. No measured shift was compared for Sn.", "limits": "There is no silicon channel, gate metal or fixed charge, and the layer was put at the interface by hand. The potentials have no explicit long-range electrostatics. PET-MAD's energies favour large dipoles more than r²SCAN's do, so it probably exaggerates differences between layers. The slab's free faces can set its gap. The melt's height is fixed by an assumed volume for each oxide, which the added thickness mostly repeats.", "note": "This is one small glass. Its step scatters from glass to glass by 0.6 to 1.2 V, depending on the layer, so only the mean of many is a prediction. A state's shares are as the DFT code divides it among the atoms, and another division would give other shares.", "zero_of_the_shifts": "The blank only adds HfO₂ to HfO₂, which should shift nothing, yet its vacuum step lies 0.26 ± 0.05 V from that of the stack with no layer, for an unknown cause. So the zero of these shifts is unsure by about that much, and those from the blank were mostly more negative than the measured ones.", "threshold_shift_of_all_cells_V": {"mean": -0.454, "standard_error": 0.077, "cells": 123, "mean_from_the_stack_with_no_layer": -0.196}, "r2SCAN": {"vacuum_step_hafnia_less_silica_eV": -1.215, "slab_gap_eV": 3.068, "highest_filled_state_shares": {"O": 0.95, "Si": 0.02, "Hf": 0.03, "Sn": 0.0, "Na": 0.0}, "lowest_empty_state_shares": {"O": 0.61, "Si": 0.03, "Hf": 0.05, "Sn": 0.29, "Na": 0.02}, "threshold_shift_V": 0.441, "largest_force_left_eV_per_angstrom": 0.112, "dopants": {"Na": {"effective_coordination_number": 5.51, "oxygen_bond_angstrom": 2.497, "share_of_its_oxygens_on_Si": 0.45, "share_of_its_oxygens_on_Hf": 0.64}, "Sn": {"effective_coordination_number": 4.52, "oxygen_bond_angstrom": 1.993, "share_of_its_oxygens_on_Si": 0.46, "share_of_its_oxygens_on_Hf": 0.5}}, "Si_O_Si_bridges": 42, "oxygens_on_one_Si": 12, "O_O_bonds": 0}, "structure_from_the_learned_potentials": {"cell_angstrom": [10.5, 10.5, 29.0], "elements": "O O O O O O Si O O O O Si O Si O O O O O O Si Si O O O Si O O Si Si O O Si O O O Si Si O O O Si O Si O Si O O O O O Si Si Si O O Si Si O Si O Si O Si O O O Si O O O Si O O O Hf O O O Hf Hf Hf O O O Hf Hf O O O O O O O O O O O Hf O O Hf O Hf O Hf O O Hf Hf O O Hf O O Hf Hf Hf O O O O O Hf Hf Hf O O O O O O Hf O O O Hf Hf O O Hf Hf O O O O O O Sn Sn Sn Na O O O O Sn Na O O Sn O O O Sn", "tags": "100011010110110101000100011010111101001101001011100110001101101100100010121122221211212212122221111112212112212121122112222121111212211211122212111111111111111111111", "positions_angstrom": [[7.972, 1.749, 16.408], [0.661, 9.747, 8.288], [6.392, 0.08, 6.023], [7.056, 6.276, 7.913], [4.329, 5.681, 16.187], [6.589, 4.359, 9.741], [3.548, 4.322, 8.535], [0.867, 4.526, 13.363], [1.014, 5.761, 5.665], [2.37, 8.438, 9.928], [6.975, 4.89, 12.305], [2.032, 4.522, 5.964], [9.272, 3.923, 12.082], [6.51, 9.773, 10.005], [0.21, 8.219, 6.17], [8.795, 2.258, 9.609], [8.786, 9.761, 7.013], [3.554, 5.43, 9.676], [6.623, 9.384, 8.437], [3.448, 2.837, 9.182], [7.683, 5.137, 8.844], [5.396, 7.91, 12.115], [4.848, 4.446, 7.565], [6.923, 8.059, 6.088], [3.56, 4.6, 5.312], [10.324, 6.146, 9.708], [6.905, 2.355, 11.425], [0.083, 6.417, 8.076], [1.738, 9.86, 9.499], [8.781, 2.547, 8.037], [7.873, 0.032, 10.361], [2.712, 5.949, 12.081], [0.372, 4.039, 11.87], [4.031, 8.822, 12.191], [0.452, 0.403, 5.91], [1.04, 2.589, 11.594], [10.4, 6.648, 6.466], [6.131, 1.59, 6.59], [0.588, 4.88, 10.464], [7.72, 3.331, 14.224], [1.228, 3.154, 5.515], [8.472, 3.056, 15.66], [7.602, 1.926, 7.15], [0.953, 1.858, 6.476], [0.102, 7.349, 10.779], [5.069, 4.354, 5.959], [8.714, 5.898, 9.858], [6.505, 8.506, 11.059], [9.38, 1.218, 11.966], [2.431, 1.623, 7.085], [10.278, 2.245, 7.53], [0.496, 1.104, 11.937], [8.212, 1.501, 10.906], [3.51, 1.493, 8.278], [5.62, 2.829, 5.638], [5.017, 1.381, 7.744], [8.242, 4.481, 13.221], [6.301, 3.861, 11.26], [8.871, 6.285, 5.98], [3.965, 5.396, 11.235], [1.028, 0.03, 10.826], [7.275, 6.494, 6.321], [2.134, 3.11, 15.184], [0.792, 3.941, 14.906], [2.263, 4.556, 7.576], [8.531, 4.134, 7.905], [5.272, 0.222, 10.421], [10.399, 9.663, 6.842], [6.222, 5.468, 5.566], [3.064, 0.186, 9.087], [10.053, 2.923, 15.156], [7.186, 9.444, 6.902], [9.504, 0.891, 18.224], [4.156, 10.2, 23.676], [5.558, 9.606, 18.737], [9.334, 7.681, 19.482], [9.392, 2.554, 21.674], [7.652, 7.76, 23.63], [7.658, 10.203, 23.678], [5.904, 3.801, 23.258], [5.961, 2.615, 19.549], [7.655, 1.143, 22.153], [6.562, 9.878, 16.307], [7.557, 1.144, 20.002], [4.154, 2.507, 23.625], [0.161, 9.302, 14.572], [4.158, 6.388, 22.152], [9.405, 0.024, 21.864], [4.111, 6.934, 19.915], [4.153, 4.951, 23.684], [8.879, 9.273, 13.746], [2.398, 2.547, 21.673], [0.659, 4.947, 23.688], [9.4, 7.801, 21.673], [5.907, 0.024, 21.861], [7.682, 6.688, 20.124], [2.298, 6.732, 17.978], [5.864, 6.66, 18.035], [2.572, 2.632, 19.462], [4.017, 0.655, 15.516], [9.556, 6.462, 17.905], [5.908, 9.052, 23.25], [5.901, 2.551, 21.67], [0.757, 5.314, 18.154], [7.654, 4.952, 23.688], [7.434, 0.328, 17.876], [0.888, 1.338, 19.962], [0.649, 2.505, 23.629], [9.402, 3.802, 23.263], [6.135, 7.926, 19.532], [5.907, 5.272, 21.868], [4.134, 1.507, 20.1], [7.655, 6.391, 22.158], [4.55, 4.023, 19.397], [8.861, 5.807, 13.904], [2.409, 9.049, 23.251], [0.659, 6.385, 22.156], [0.947, 0.19, 18.157], [0.254, 3.751, 19.218], [2.414, 7.796, 21.666], [7.648, 2.509, 23.631], [4.162, 7.758, 23.624], [9.407, 5.275, 21.876], [2.234, 7.969, 19.554], [4.155, 1.138, 22.151], [9.269, 2.46, 19.556], [0.681, 6.517, 19.996], [7.973, 8.951, 18.816], [2.556, 1.431, 17.872], [0.664, 7.756, 23.622], [2.752, 9.545, 18.498], [2.407, 5.269, 21.866], [9.406, 9.054, 23.256], [6.35, 0.235, 13.264], [0.417, 9.008, 19.233], [0.657, 10.196, 23.681], [4.037, 5.549, 18.192], [4.267, 10.428, 17.35], [3.22, 1.379, 12.844], [2.403, 0.021, 21.862], [0.654, 1.137, 22.155], [2.405, 3.801, 23.258], [2.473, 4.208, 18.114], [5.908, 7.8, 21.666], [5.116, 6.492, 11.462], [4.145, 8.578, 16.347], [0.824, 0.6, 13.462], [7.453, 7.491, 15.705], [1.907, 7.711, 11.673], [9.078, 6.255, 15.89], [7.086, 9.393, 14.491], [8.594, 7.447, 12.039], [7.702, 3.571, 19.245], [1.076, 0.009, 16.009], [10.336, 7.81, 15.749], [6.011, 7.852, 13.623], [4.677, 0.304, 12.302], [2.31, 7.01, 15.565], [0.611, 5.173, 15.999], [4.69, 3.962, 11.541], [5.538, 7.241, 16.114], [5.724, 1.49, 17.915], [1.407, 8.274, 13.447], [8.375, 4.463, 16.483], [2.378, 1.239, 14.713]]}, "structure_after_r2SCAN": {"cell_angstrom": [10.5, 10.5, 29.0], "elements": "O O O O O O Si O O O O Si O Si O O O O O O Si Si O O O Si O O Si Si O O Si O O O Si Si O O O Si O Si O Si O O O O O Si Si Si O O Si Si O Si O Si O Si O O O Si O O O Si O O O Hf O O O Hf Hf Hf O O O Hf Hf O O O O O O O O O O O Hf O O Hf O Hf O Hf O O Hf Hf O O Hf O O Hf Hf Hf O O O O O Hf Hf Hf O O O O O O Hf O O O Hf Hf O O Hf Hf O O O O O O Sn Sn Sn Na O O O O Sn Na O O Sn O O O Sn", "tags": "100011010110110101000100011010111101001101001011100110001101101100100010121122221211212212122221111112212112212121122112222121111212211211122212111111111111111111111", "positions_angstrom": [[8.4, 1.668, 16.312], [0.661, 9.747, 8.288], [6.392, 0.08, 6.023], [7.056, 6.276, 7.913], [4.692, 5.384, 15.806], [6.616, 4.329, 9.742], [3.548, 4.322, 8.535], [1.061, 4.343, 13.087], [1.014, 5.761, 5.665], [2.458, 8.367, 9.795], [7.06, 4.784, 12.317], [2.032, 4.522, 5.964], [9.368, 3.836, 11.884], [6.557, 9.733, 10.005], [0.21, 8.219, 6.17], [8.811, 2.238, 9.598], [8.786, 9.761, 7.013], [3.555, 5.406, 9.695], [6.623, 9.384, 8.437], [3.448, 2.837, 9.182], [7.683, 5.137, 8.844], [5.54, 7.789, 12.01], [4.848, 4.446, 7.565], [6.923, 8.059, 6.088], [3.56, 4.6, 5.312], [10.365, 6.082, 9.669], [6.944, 2.286, 11.413], [0.083, 6.417, 8.076], [1.78, 9.796, 9.455], [8.781, 2.547, 8.037], [7.928, -0.007, 10.306], [2.871, 5.943, 12.122], [0.463, 3.888, 11.637], [4.189, 8.691, 12.164], [0.452, 0.403, 5.91], [1.077, 2.43, 11.308], [10.4, 6.648, 6.466], [6.131, 1.59, 6.59], [0.671, 4.779, 10.277], [8.007, 3.185, 14.098], [1.228, 3.154, 5.515], [8.814, 2.965, 15.507], [7.602, 1.926, 7.15], [0.953, 1.858, 6.476], [0.224, 7.232, 10.766], [5.069, 4.354, 5.959], [8.748, 5.878, 9.854], [6.642, 8.412, 10.984], [9.432, 1.145, 11.93], [2.431, 1.623, 7.085], [10.278, 2.245, 7.53], [0.542, 1.001, 11.837], [8.253, 1.446, 10.885], [3.51, 1.493, 8.278], [5.62, 2.829, 5.638], [5.017, 1.381, 7.744], [8.417, 4.373, 13.09], [6.352, 3.792, 11.254], [8.871, 6.285, 5.98], [4.056, 5.331, 11.226], [1.049, -0.175, 10.827], [7.275, 6.494, 6.321], [2.457, 3.048, 14.937], [1.096, 3.844, 14.646], [2.263, 4.556, 7.576], [8.531, 4.134, 7.905], [5.307, 0.127, 10.462], [10.399, 9.663, 6.842], [6.222, 5.468, 5.566], [3.064, 0.186, 9.087], [10.382, 2.83, 14.986], [7.186, 9.444, 6.902], [9.944, 0.61, 17.971], [4.614, 9.989, 23.335], [5.972, 9.366, 18.439], [9.775, 7.518, 19.18], [9.851, 2.343, 21.334], [8.111, 7.549, 23.29], [8.117, 9.992, 23.338], [6.362, 3.59, 22.918], [6.385, 2.423, 19.229], [8.113, 0.932, 21.813], [6.87, 9.862, 16.041], [7.972, 0.932, 19.663], [4.612, 2.296, 23.285], [0.385, 9.254, 14.385], [4.617, 6.177, 21.812], [9.864, -0.187, 21.524], [4.562, 6.689, 19.567], [4.611, 4.74, 23.343], [9.13, 9.12, 13.506], [2.857, 2.336, 21.332], [1.117, 4.736, 23.347], [9.859, 7.59, 21.332], [6.366, -0.186, 21.52], [8.132, 6.487, 19.784], [2.74, 6.538, 17.625], [6.252, 6.418, 17.641], [3.05, 2.423, 19.118], [4.296, 0.361, 15.075], [9.98, 6.284, 17.641], [6.366, 8.842, 22.91], [6.36, 2.34, 21.33], [1.173, 5.136, 17.85], [8.112, 4.741, 23.347], [7.855, 0.12, 17.645], [1.358, 1.159, 19.633], [1.107, 2.294, 23.288], [9.861, 3.591, 22.922], [6.558, 7.659, 19.16], [6.365, 5.061, 21.528], [4.581, 1.291, 19.774], [8.114, 6.18, 21.818], [4.95, 3.8, 19.05], [9.099, 5.696, 13.713], [2.868, 8.839, 22.91], [1.118, 6.174, 21.815], [1.4, -0.018, 17.908], [0.632, 3.554, 18.847], [2.873, 7.586, 21.326], [8.106, 2.298, 23.29], [4.621, 7.547, 23.283], [9.865, 5.064, 21.535], [2.702, 7.76, 19.212], [4.614, 0.928, 21.81], [9.696, 2.258, 19.216], [1.149, 6.303, 19.659], [8.4, 8.721, 18.452], [3.019, 1.232, 17.522], [1.122, 7.545, 23.282], [3.206, 9.317, 18.117], [2.865, 5.058, 21.525], [9.865, 8.843, 22.915], [6.602, 0.021, 13.073], [0.897, 8.806, 18.986], [1.115, 9.986, 23.341], [4.44, 5.324, 17.838], [4.748, 10.192, 16.965], [3.314, 1.304, 12.663], [2.862, -0.19, 21.521], [1.113, 0.926, 21.815], [2.863, 3.59, 22.918], [2.869, 4.006, 17.787], [6.366, 7.589, 21.326], [5.257, 6.389, 11.332], [4.617, 8.345, 15.98], [0.934, 0.595, 13.363], [7.796, 7.4, 15.49], [2.06, 7.647, 11.549], [9.424, 6.167, 15.671], [7.364, 9.205, 14.291], [8.705, 7.36, 11.89], [8.126, 3.379, 18.992], [1.404, -0.1, 15.794], [10.595, 7.781, 15.593], [6.217, 7.64, 13.498], [4.812, 0.186, 12.386], [2.669, 6.961, 15.246], [0.951, 5.119, 15.682], [4.747, 3.894, 11.546], [5.894, 6.915, 15.686], [6.113, 1.28, 17.622], [1.66, 8.257, 13.324], [8.701, 4.395, 16.275], [2.6, 1.149, 14.565]]}, "run_times": ["melt and quench of 2 cells with the learned potential PET-MAD, 64 runs (165 atoms): 2,116 to 9,102 s each on 4 vCPUs (AMD EPYC, Intel Xeon).", "r²SCAN relaxation, 128 runs (165 atoms): 138 to 1,027 s each on 16 vCPUs (AMD EPYC, Intel Xeon).", "HSE06 single point, 4 runs (165 atoms): 750 to 912 s each on 16 vCPUs (Intel Xeon)."]}